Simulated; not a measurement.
{"material": "amorphous Si₄₂C₄₀H₁₈ at 2.102 g/cm³", "family": "covalent amorphous films", "design": {"base": "Si", "second": "H", "second_percent": 18, "third": "C", "third_percent": 40, "fourth": null, "fourth_percent": 0, "packing": 86}, "nominal_atomic_percent": {"C": 40.0, "H": 18.0, "Si": 42.0}, "method": "One cell of this glass, which learned potentials quenched from the melt and DFT then relaxed. One cell's values scatter about the glass's. Springs hindered gas molecules from forming while it was hot, and where there is Si they also hinder any O from bonding to C or H. The density is an input. So fast a quench leaves far more dangling bonds than a real film has, and the composition may really crystallise or unmix. VASP then calculated the cells in r²SCAN+rVV10 at one k-point, without spin. A cell counts as relaxed if no force is over 0.15 eV/Å. A learned potential proposes how the ions follow a strain or a field, and directions in which it slides are pinned. That can leave one cell's modulus a fifth too high. The moduli are Voigt's averages, an upper bound. Neighbours are counted within 0.4 Å of the sum of their covalent radii but not across four-membered rings, and their means are over the atoms other than hydrogen. The mean bond length averages each kind of bond's median, and leaves out bonds to hydrogen. The formation energy is from the elements' crystals and molecules, whose runs had their own cutoff and k-meshes, with no correction. The electrons' responses are plain r²SCAN's. The spectrum is of independent electrons on a finer mesh, with the empty bands raised by HSE06's shift. The index is at 633 nm, from ε∞ in a finite field, with that spectrum's dispersion. A defect's absorption can pull a cell's index below √ε∞.", "check_against_measurements": {"summary": "Against measurements on deposited films, at their measured densities, this method's mean error, and its root-mean-square error in a change, were: Young's modulus 15% high and 31% (9 cases, and 4 with no value); index 31% high and 76% (10 cases, and 7 with no value); dielectric constant κ 4% low and 23% (13 cases, and 1 with no value). Over amorphous materials of all sorts, they were 1% high and 2% for 50 bond lengths, and 1% high and 13% for 53 coordination numbers. The index did no better than predicting no change. No formation energy or thermal conductivity was compared.", "properties": {"Young's modulus": {"bar": "missed, with an error in a change of 31%, against a bar of 22% and 143% for predicting no change", "least_change_taken_as_resolved": "37%"}, "dielectric constant κ": {"bar": "missed, with an error in a change of 23%, against a bar of 15% and 40% for predicting no change", "least_change_taken_as_resolved": "27%"}, "mean bond length": {"bar": "missed, with an error in a change of 2.7% among films, against a bar of 2% and 22% for predicting no change", "least_change_taken_as_resolved": "4%"}, "mean coordination number": {"bar": "missed, with an error in a change of 13% (15% among films), against a bar of 10% and 69% for predicting no change", "least_change_taken_as_resolved": "17%"}}, "failed": {"refractive index": "an error in a change of 76%, against a bar of 3.5% and 18% for predicting no change"}}, "atoms_in_the_cell": {"C": 45, "H": 20, "Si": 47}, "density_g_per_cm3": 2.102, "youngs_modulus_gpa": 131.549, "mean_coordination": 3.924, "mean_bond_length_angstrom": 1.911, "formation_energy_ev_per_atom": 0.137, "pressure_gpa": -5.256, "bulk_modulus_gpa": 65.599, "shear_modulus_gpa": 56.421, "failures": [], "structure_from_the_learned_potential": {"cubic_cell_side_angstrom": 11.411, "positions_angstrom": {"C": [[4.426, 9.829, 8.028], [4.228, 10.156, 9.369], [10.306, 4.686, 0.467], [5.728, 2.516, 10.23], [3.029, 1.205, 5.988], [8.421, 1.397, 8.794], [7.195, 0.333, 2.521], [8.07, 0.72, 5.686], [2.752, 6.044, 3.956], [5.709, 0.984, 7.562], [10.301, 10.525, 9.416], [5.643, 4.611, 4.095], [0.959, 11.35, 3.823], [7.321, 10.989, 10.745], [3.948, 11.207, 3.24], [1.566, 11.162, 0.899], [7.667, 3.348, 6.432], [1.571, 6.104, 0.94], [10.409, 3.787, 7.564], [5.617, 1.999, 4.721], [5.603, 10.647, 5.413], [4.846, 7.833, 4.075], [4.641, 3.643, 7.166], [2.291, 8.859, 2.167], [11.043, 2.202, 10.262], [0.327, 1.038, 7.036], [7.722, 9.989, 7.708], [5.475, 2.409, 1.859], [8.44, 3.147, 3.32], [2.768, 2.066, 8.653], [1.478, 0.273, 10.857], [11.238, 2.07, 1.834], [4.527, 0.082, 0.538], [8.515, 4.247, 9.422], [1.638, 10.311, 8.091], [0.437, 4.332, 3.027], [10.101, 10.999, 0.815], [2.658, 3.082, 0.355], [10.469, 10.27, 6.158], [10.498, 2.129, 4.881], [1.445, 3.913, 6.141], [2.781, 2.807, 3.485], [8.198, 2.486, 0.308], [2.774, 9.182, 5.266], [4.24, 6.058, 1.59]], "H": [[10.746, 9.299, 5.742], [8.169, 5.692, 4.399], [8.039, 9.324, 1.498], [4.552, 4.652, 7.59], [9.838, 6.748, 9.994], [2.117, 9.15, 10.733], [1.336, 6.767, 0.093], [3.506, 5.403, 10.457], [5.517, 9.043, 0.016], [0.321, 8.662, 4.075], [7.411, 5.44, 2.14], [6.647, 4.989, 11.386], [1.211, 5.238, 8.64], [8.578, 5.922, 7.106], [3.525, 6.84, 6.505], [4.965, 6.569, 0.951], [0.02, 6.265, 6.812], [8.187, 9.463, 5.026], [7.782, 8.91, 7.89], [10.721, 6.776, 2.216]], "Si": [[1.552, 2.994, 2.018], [7.178, 3.798, 10.697], [11.383, 5.543, 1.691], [2.418, 10.446, 9.763], [10.965, 0.338, 10.628], [11.232, 0.389, 5.278], [9.772, 2.754, 9.032], [3.394, 7.367, 5.104], [4.501, 9.607, 4.372], [1.694, 2.139, 10.323], [2.667, 6.968, 2.213], [2.904, 9.649, 6.996], [7.425, 2.187, 1.999], [4.802, 2.261, 8.578], [4.748, 3.026, 3.412], [5.346, 0.529, 2.144], [3.168, 10.656, 1.647], [1.161, 9.322, 0.738], [5.469, 10.395, 10.794], [2.051, 0.74, 7.502], [6.76, 0.434, 4.43], [10.481, 3.024, 3.257], [0.466, 4.97, 7.382], [11.239, 10.749, 7.804], [10.178, 2.851, 0.411], [4.69, 6.11, 3.427], [7.432, 1.622, 7.233], [8.657, 2.369, 5.054], [9.593, 5.354, 10.454], [10.306, 9.3, 11.132], [4.503, 2.128, 0.302], [4.82, 0.888, 5.919], [1.834, 4.418, 4.277], [8.205, 10.748, 1.124], [2.9, 2.983, 6.872], [0.117, 0.263, 1.985], [8.632, 10.406, 6.081], [7.344, 1.406, 10.395], [8.491, 10.907, 9.169], [2.634, 0.976, 4.121], [11.34, 2.716, 6.391], [3.045, 5.033, 0.413], [5.96, 10.498, 7.25], [8.661, 4.501, 7.52], [5.917, 3.587, 5.712], [7.456, 4.782, 3.466], [1.521, 9.505, 3.879]]}}, "structure_relaxed_by_dft": {"cubic_cell_side_angstrom": 11.411, "positions_angstrom": {"C": [[4.434, 9.833, 8.026], [4.244, 10.146, 9.345], [10.32, 4.702, 0.448], [5.73, 2.51, 10.237], [3.018, 1.193, 5.988], [8.415, 1.375, 8.795], [7.201, 0.326, 2.527], [8.074, 0.712, 5.689], [2.764, 6.052, 3.965], [5.704, 0.972, 7.566], [10.3, 10.505, 9.421], [5.646, 4.614, 4.101], [0.952, 11.364, 3.805], [7.329, 10.98, 10.752], [3.951, 11.221, 3.241], [1.571, 11.207, 0.899], [7.679, 3.344, 6.431], [1.567, 6.124, 0.965], [10.417, 3.793, 7.573], [5.62, 1.998, 4.716], [5.598, 10.653, 5.416], [4.827, 7.848, 4.051], [4.658, 3.631, 7.162], [2.276, 8.898, 2.148], [11.04, 2.184, 10.264], [0.31, 1.046, 7.04], [7.727, 9.968, 7.701], [5.478, 2.405, 1.856], [8.447, 3.138, 3.322], [2.768, 2.059, 8.659], [1.501, 0.278, 10.841], [11.229, 2.087, 1.828], [4.517, 0.081, 0.535], [8.517, 4.225, 9.421], [1.629, 10.324, 8.088], [0.434, 4.347, 3.032], [10.119, 10.953, 0.829], [2.658, 3.076, 0.359], [10.483, 10.262, 6.142], [10.512, 2.13, 4.87], [1.451, 3.918, 6.151], [2.781, 2.82, 3.49], [8.198, 2.486, 0.315], [2.765, 9.217, 5.235], [4.248, 6.046, 1.602]], "H": [[10.742, 9.279, 5.737], [8.169, 5.687, 4.409], [8.01, 9.295, 1.491], [4.564, 4.645, 7.583], [9.834, 6.721, 9.902], [2.109, 9.14, 10.704], [1.346, 6.779, 0.106], [3.475, 5.415, 10.466], [5.481, 9.018, 11.382], [0.312, 8.658, 4.032], [7.428, 5.438, 2.138], [6.64, 5.011, 11.386], [1.279, 5.162, 8.706], [8.571, 5.933, 7.12], [3.487, 6.891, 6.527], [5.009, 6.507, 0.961], [0.093, 6.296, 6.936], [8.179, 9.457, 5.015], [7.782, 8.882, 7.868], [10.658, 6.773, 2.234]], "Si": [[1.542, 3.0, 2.017], [7.18, 3.805, 10.714], [11.37, 5.57, 1.701], [2.39, 10.418, 9.774], [10.976, 0.319, 10.624], [11.245, 0.39, 5.283], [9.761, 2.738, 9.028], [3.388, 7.391, 5.099], [4.495, 9.617, 4.368], [1.684, 2.147, 10.326], [2.679, 7.002, 2.223], [2.87, 9.688, 6.957], [7.418, 2.182, 2.006], [4.806, 2.26, 8.581], [4.752, 3.028, 3.413], [5.348, 0.534, 2.146], [3.165, 10.667, 1.652], [1.101, 9.376, 0.744], [5.491, 10.4, 10.805], [2.033, 0.763, 7.505], [6.754, 0.437, 4.436], [10.483, 3.033, 3.251], [0.502, 4.958, 7.446], [11.224, 10.762, 7.798], [10.178, 2.858, 0.403], [4.7, 6.115, 3.438], [7.428, 1.618, 7.231], [8.673, 2.361, 5.06], [9.605, 5.352, 10.419], [10.295, 9.229, 11.125], [4.501, 2.135, 0.299], [4.817, 0.897, 5.918], [1.834, 4.422, 4.29], [8.204, 10.723, 1.132], [2.907, 2.988, 6.87], [0.113, 0.285, 1.988], [8.642, 10.394, 6.076], [7.345, 1.402, 10.397], [8.487, 10.889, 9.165], [2.633, 0.985, 4.113], [11.345, 2.727, 6.386], [3.037, 5.034, 0.431], [5.99, 10.502, 7.241], [8.663, 4.503, 7.524], [5.934, 3.582, 5.709], [7.462, 4.776, 3.468], [1.506, 9.525, 3.855]]}}, "run_times": ["melt and quenches on learned NEPs in LAMMPS, and an anneal on PET-MAD-S 1.6, 6 runs (110 to 112 atoms): 4,125 to 5,482 s each on 4 vCPUs (AMD EPYC).", "r²SCAN+rVV10 relaxation in VASP, 5 runs (110 to 112 atoms): 459 to 1,306 s each on 16 vCPUs (AMD EPYC, Intel Xeon).", "r²SCAN response to a field in VASP, 3 runs (111 to 112 atoms): 1,269 to 2,100 s each on 16 vCPUs (AMD EPYC).", "r²SCAN response to a field in VASP (again, by damped steps, as the Born charges had missed their sum rule), 3 runs (111 to 112 atoms): 2,224 to 3,760 s each on 16 vCPUs (AMD EPYC).", "r²SCAN+rVV10 force constants in VASP, 3 runs (111 to 112 atoms): 608 to 850 s each on 16 vCPUs (AMD EPYC).", "r²SCAN+rVV10 elastic constants in VASP, 5 runs (110 to 112 atoms): 1,040 to 1,854 s each on 16 vCPUs (AMD EPYC, Intel Xeon).", "HSE06 levels in VASP, 3 runs (111 to 112 atoms): 113 to 128 s each on 16 vCPUs (AMD EPYC, Intel Xeon).", "r²SCAN optical spectrum in VASP, 3 runs (111 to 112 atoms): 358 to 451 s each on 16 vCPUs (AMD EPYC, Intel Xeon)."]}